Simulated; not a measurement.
{"material": "amorphous SiO₂/largely crystalline HfO₂ with an oxide layer of 50% Al and 50% Ho, at 10.9×10¹⁴ cations/cm²", "family": "thinner and thicker dipole layers between amorphous silica and largely crystalline hafnia", "design": {"dopant": "Al", "codopant": "Ho", "share": 50, "cations": 12}, "added_cations_1e14_per_cm2": {"Al": 5.44, "Ho": 5.44}, "method": "Learned potentials made this structure. NEP89 quenched the two films, and PET-MAD relaxed them, and then, with every mass set to 25 u, melted the middle of the stack at 5000 K, held it at 3200 K for 4.5 ps, cooled it to 1400 K in 9 ps and then to 100 K, and relaxed it. r²SCAN in our DFT code at 500 eV (PAW, Γ point, dipole correction) then relaxed it for up to 12 steps, towards 0.12 eV/Å. Atoms tagged 0 stayed where the potentials put them, and those tagged 2 moved as one body. The undoped stacks' and crystalline oxides' values were calculated beforehand in our DFT code, with the same PAW files. A threshold shift is the vacuum step of a blank, which is the same stack with a layer of HfO₂, less this stack's. The learned potential is poor for open 4f shells, so it melted Y in place of Ho, and only the DFT relaxation tells the two apart. There Ho is trivalent, with its 4f electrons held in the core, so their levels are left out of the gap. The blank's layer has as many cations as this one. What HSE06 adds to the blank is taken from a blank with eight. No cell was tested for whether bonds still join the silica to the hafnia.", "check_against_measurements": "At this dose the method failed its check. With La, Al and Y, mean shifts from the blank were 0.37 V off, where predicting no shift gives 0.29, though the three came out in the measured order. From the stack with no layer, which wasn't the check's zero, they were 0.20 V off. The measured values were interpolated or scaled from other doses, and the other elements and quantities are unchecked at this one. Measured with Al alone, in other stacks: +40 mV for each 10¹⁴/cm² (Suarez-Segovia et al., IEEE Electron Device Letters), and +0.12 V for 0.56 nm of its oxide (Zheng et al., IEEE Transactions on Electron Devices, 2022). No measured shift was compared for Ho.", "limits": "There is no silicon channel, gate metal or fixed charge, and the layer was put at the interface by hand. The potentials have no explicit long-range electrostatics. PET-MAD's energies favour large dipoles more than r²SCAN's do, so it probably exaggerates differences between layers. The slab's free faces can set its gap. The melt's height is fixed by an assumed volume for each oxide, which the added thickness mostly repeats.", "note": "This is one small glass. Its step scatters from glass to glass by 0.6 to 1.2 V, depending on the layer, so only the mean of many is a prediction. A state's shares are as our DFT code divides it among the atoms, and another division would give other shares.", "caution": "Some of these results are doubtful; see the notes after them.", "zero_of_the_shifts": "The blank only adds HfO₂ to HfO₂, which should shift nothing, yet its vacuum step lies 0.41 ± 0.05 V from that of the stack with no layer, for an unknown cause. So the zero of these shifts is unsure by about that much, and those from the blank were mostly more negative than the measured ones. This layer's mean shift is negative from the blank and positive from the stack with no layer, so the calculation doesn't show which way it moves a threshold.", "threshold_shift_of_all_cells_V": {"mean": -0.282, "standard_error": 0.087, "cells": 128, "mean_from_the_stack_with_no_layer": 0.128}, "r2SCAN": {"vacuum_step_hafnia_less_silica_eV": -2.208, "slab_gap_eV": 3.683, "highest_filled_state_shares": {"O": 0.95, "Si": 0.03, "Hf": 0.0, "Al": 0.01, "Ho": 0.01}, "lowest_empty_state_shares": {"O": 0.41, "Si": 0.0, "Hf": 0.59, "Al": 0.0, "Ho": 0.0}, "threshold_shift_V": 0.184, "largest_force_left_eV_per_angstrom": 0.062, "dopants": {"Al": {"effective_coordination_number": 4.25, "oxygen_bond_angstrom": 1.778, "share_of_its_oxygens_on_Si": 0.36, "share_of_its_oxygens_on_Hf": 0.45}, "Ho": {"effective_coordination_number": 4.91, "oxygen_bond_angstrom": 2.241, "share_of_its_oxygens_on_Si": 0.33, "share_of_its_oxygens_on_Hf": 0.52}}, "Si_O_Si_bridges": 42, "oxygens_on_one_Si": 12, "O_O_bonds": 0}, "structure_from_the_learned_potentials": {"cell_angstrom": [10.5, 10.5, 30.0], "elements": "O Si Si Si O O O Si O O O O O O O Si O O Si Si O O Si O O Si O O Si O Si O Si O Si O O O Si O O O O O Si Si O O O Si O O O O Si O O Si O O O O O Si O Si O Si Si Si O O O O O Hf O Hf O O Hf Hf Hf Hf Hf O O O Hf O O O O Hf O Hf O O O O O O O O O O O O O Hf O Hf Hf O Hf Hf O O O O Hf Hf O O O Hf O O Hf O Hf Hf Hf O O O Hf O O O O Hf O O O Al O O Al O O O Al Al Ho O O Al O Ho Ho O O Al O Ho O O O O O O Ho Ho", "tags": "111010100110101011000100100011101000011111101111011010101000010100111010111121111111212121222221221212221222122122211111211122211122221122122121111111111111111111111111111111", "positions_angstrom": [[6.649, 9.253, 11.558], [7.451, 10.032, 12.731], [3.136, 7.561, 10.695], [6.634, 8.382, 7.506], [6.839, 1.024, 12.633], [3.826, 2.789, 8.821], [9.112, 10.264, 12.668], [9.465, 2.589, 8.274], [0.504, 2.255, 7.81], [9.96, 6.37, 10.815], [4.732, 7.769, 10.242], [0.215, 10.23, 7.768], [2.745, 6.135, 11.349], [9.564, 5.928, 6.087], [1.206, 0.14, 12.467], [0.152, 10.073, 6.132], [8.124, 4.809, 12.136], [2.714, 4.706, 15.81], [8.408, 1.641, 5.838], [4.251, 2.934, 7.282], [5.741, 6.997, 7.508], [2.889, 8.572, 11.901], [5.97, 5.375, 7.429], [7.142, 5.053, 6.366], [5.915, 2.438, 10.577], [5.689, 0.572, 6.1], [8.088, 7.968, 6.963], [10.138, 7.206, 8.397], [7.481, 4.055, 13.427], [10.165, 5.639, 16.19], [5.15, 3.593, 9.72], [8.391, 1.663, 7.472], [2.783, 4.541, 11.466], [6.766, 9.087, 8.949], [2.854, 0.858, 6.145], [1.548, 0.157, 5.473], [4.211, 0.313, 5.43], [1.222, 1.168, 9.992], [0.226, 7.502, 9.886], [7.131, 5.24, 14.553], [4.285, 4.32, 10.865], [8.313, 2.93, 14.243], [2.641, 4.319, 13.094], [4.683, 4.481, 6.982], [0.053, 9.536, 12.232], [5.727, 5.569, 15.273], [8.722, 7.158, 13.073], [9.595, 2.6, 9.889], [3.076, 2.492, 6.22], [5.647, 2.026, 12.165], [1.866, 7.64, 9.635], [6.43, 4.784, 8.865], [2.163, 6.754, 14.307], [9.149, 4.119, 7.878], [8.542, 6.358, 11.696], [2.651, 0.53, 7.755], [4.544, 5.736, 14.182], [9.586, 7.378, 6.864], [9.504, 0.503, 5.439], [8.792, 3.213, 5.439], [6.974, 1.133, 5.249], [1.665, 3.709, 10.647], [6.045, 9.573, 6.594], [0.519, 2.505, 10.729], [5.433, 1.809, 7.136], [8.686, 4.574, 6.384], [7.344, 6.971, 10.694], [6.346, 8.224, 10.343], [2.952, 5.355, 14.317], [1.196, 0.878, 8.389], [10.376, 8.882, 10.757], [10.424, 8.464, 5.967], [4.882, 2.552, 21.192], [4.554, 5.263, 20.593], [1.389, 2.53, 21.129], [4.258, 0.528, 17.95], [10.214, 1.384, 22.936], [3.209, 3.66, 20.396], [5.058, 7.805, 21.101], [1.494, 7.59, 21.107], [6.622, 1.756, 20.298], [10.12, 7.152, 20.527], [3.264, 0.271, 20.86], [6.773, 5.297, 20.684], [6.714, 5.163, 24.324], [10.198, 3.782, 18.516], [4.965, 9.115, 24.689], [6.746, 8.838, 18.551], [4.965, 7.747, 23.219], [8.913, 5.3, 20.896], [3.21, 3.912, 22.739], [6.714, 6.63, 22.93], [10.217, 3.912, 22.742], [10.213, 5.161, 24.327], [3.212, 1.383, 22.933], [1.363, 9.198, 18.399], [4.961, 3.866, 24.689], [1.466, 9.111, 24.69], [3.648, 2.162, 16.71], [10.213, 6.631, 22.934], [0.469, 2.277, 16.326], [1.466, 3.865, 24.701], [1.463, 1.054, 24.751], [8.464, 1.058, 24.75], [1.378, 10.344, 20.428], [8.46, 6.309, 24.748], [6.721, 3.91, 22.741], [4.965, 1.056, 24.743], [9.932, 1.049, 18.748], [4.964, 2.497, 23.218], [6.721, 9.16, 22.736], [9.959, 0.461, 20.611], [1.463, 7.746, 23.216], [1.463, 6.308, 24.748], [8.464, 7.748, 23.216], [3.586, 6.994, 19.896], [1.518, 4.977, 20.263], [1.998, 1.483, 14.465], [2.323, 0.064, 17.179], [5.337, 0.075, 20.719], [10.214, 10.408, 24.322], [6.632, 9.007, 20.553], [4.738, 7.065, 18.422], [8.243, 7.796, 21.132], [3.216, 6.632, 22.934], [6.716, 10.412, 24.32], [10.216, 9.161, 22.735], [7.94, 0.06, 20.38], [10.306, 3.859, 20.543], [8.101, 7.291, 16.814], [1.463, 2.499, 23.225], [8.466, 2.501, 23.223], [3.213, 10.408, 24.32], [8.469, 3.866, 24.7], [10.011, 9.0, 19.527], [2.067, 7.348, 18.418], [3.213, 5.16, 24.325], [6.717, 1.382, 22.931], [3.33, 1.699, 19.457], [4.966, 6.308, 24.751], [8.467, 9.115, 24.692], [8.73, 5.384, 17.584], [3.213, 9.16, 22.734], [10.063, 6.356, 18.758], [4.201, 1.377, 12.507], [2.22, 8.285, 13.481], [8.192, 3.464, 17.126], [7.12, 9.397, 14.167], [2.039, 1.516, 16.183], [6.018, 3.358, 13.075], [6.909, 3.647, 19.847], [3.216, 4.303, 18.431], [9.609, 2.302, 17.452], [2.798, 0.55, 13.227], [6.815, 2.093, 16.196], [0.456, 8.526, 13.478], [3.275, 9.546, 14.172], [6.378, 7.269, 17.761], [3.478, 9.496, 19.242], [1.324, 5.368, 17.745], [9.619, 7.413, 15.052], [5.372, 0.024, 16.345], [5.462, 4.307, 16.295], [3.866, 3.875, 16.883], [5.707, 7.014, 16.035], [10.22, 1.719, 14.091], [8.577, 0.952, 16.498], [0.059, 8.9, 16.835], [6.062, 1.519, 18.392], [7.137, 6.043, 18.843], [8.839, 2.306, 21.058], [0.084, 2.52, 12.252], [8.704, 9.616, 17.722], [5.219, 8.959, 14.984]]}, "structure_after_r2SCAN": {"cell_angstrom": [10.5, 10.5, 30.0], "elements": "O Si Si Si O O O Si O O O O O O O Si O O Si Si O O Si O O Si O O Si O Si O Si O Si O O O Si O O O O O Si Si O O O Si O O O O Si O O Si O O O O O Si O Si O Si Si Si O O O O O Hf O Hf O O Hf Hf Hf Hf Hf O O O Hf O O O O Hf O Hf O O O O O O O O O O O O O Hf O Hf Hf O Hf Hf O O O O Hf Hf O O O Hf O O Hf O Hf Hf Hf O O O Hf O O O O Hf O O O Al O O Al O O O Al Al Ho O O Al O Ho Ho O O Al O Ho O O O O O O Ho Ho", "tags": "111010100110101011000100100011101000011111101111011010101000010100111010111121111111212121222221221212221222122122211111211122211122221122122121111111111111111111111111111111", "positions_angstrom": [[6.685, 9.158, 11.607], [7.642, 10.047, 12.594], [3.227, 7.578, 10.547], [6.634, 8.382, 7.506], [6.955, 1.008, 12.486], [3.826, 2.789, 8.821], [9.251, 10.322, 12.365], [9.465, 2.589, 8.274], [0.504, 2.255, 7.81], [10.171, 6.422, 10.765], [4.843, 7.702, 10.2], [0.215, 10.23, 7.768], [2.797, 6.186, 11.236], [9.564, 5.928, 6.087], [1.318, 0.241, 12.346], [0.152, 10.073, 6.132], [8.29, 4.843, 11.882], [2.873, 4.84, 15.558], [8.408, 1.641, 5.838], [4.251, 2.934, 7.282], [5.741, 6.997, 7.508], [2.936, 8.667, 11.668], [5.97, 5.375, 7.429], [7.142, 5.053, 6.366], [6.027, 2.468, 10.444], [5.689, 0.572, 6.1], [8.088, 7.968, 6.963], [10.138, 7.206, 8.397], [7.659, 4.122, 13.178], [10.292, 5.845, 15.83], [5.196, 3.621, 9.658], [8.391, 1.663, 7.472], [2.802, 4.588, 11.319], [6.766, 9.087, 8.949], [2.854, 0.858, 6.145], [1.548, 0.157, 5.473], [4.211, 0.313, 5.43], [1.248, 1.21, 9.975], [0.385, 7.53, 9.78], [7.292, 5.345, 14.245], [4.33, 4.333, 10.807], [8.495, 3.026, 14.008], [2.644, 4.371, 12.935], [4.683, 4.481, 6.982], [0.211, 9.624, 12.015], [5.878, 5.711, 14.918], [8.765, 7.259, 12.848], [9.595, 2.599, 9.882], [3.076, 2.492, 6.22], [5.797, 2.047, 12.016], [2.004, 7.622, 9.433], [6.43, 4.784, 8.865], [2.362, 6.882, 14.105], [9.149, 4.119, 7.878], [8.691, 6.403, 11.507], [2.651, 0.53, 7.755], [4.685, 5.75, 13.835], [9.586, 7.378, 6.864], [9.504, 0.503, 5.439], [8.792, 3.213, 5.439], [6.974, 1.133, 5.249], [1.682, 3.791, 10.472], [6.045, 9.573, 6.594], [0.557, 2.578, 10.659], [5.433, 1.809, 7.136], [8.686, 4.574, 6.384], [7.503, 6.99, 10.498], [6.425, 8.198, 10.311], [3.083, 5.458, 14.058], [1.196, 0.878, 8.389], [10.575, 8.956, 10.553], [10.424, 8.464, 5.967], [5.14, 2.916, 20.757], [4.751, 5.568, 20.172], [1.556, 2.855, 20.703], [4.524, 0.728, 17.62], [10.404, 1.716, 22.49], [3.397, 3.906, 20.005], [5.237, 8.116, 20.669], [1.676, 7.938, 20.666], [6.833, 2.058, 19.859], [10.298, 7.442, 20.09], [3.419, 0.413, 20.46], [6.908, 5.559, 20.271], [6.904, 5.496, 23.879], [10.356, 4.058, 18.116], [5.155, 9.448, 24.244], [6.915, 9.134, 18.096], [5.155, 8.079, 22.773], [9.08, 5.61, 20.497], [3.4, 4.245, 22.293], [6.904, 6.963, 22.484], [10.407, 4.245, 22.296], [10.403, 5.494, 23.882], [3.402, 1.716, 22.488], [1.524, 9.424, 17.989], [5.151, 4.198, 24.244], [1.656, 9.444, 24.245], [3.887, 2.363, 16.424], [10.403, 6.964, 22.489], [0.702, 2.541, 16.042], [1.656, 4.197, 24.256], [1.653, 1.387, 24.306], [8.654, 1.39, 24.304], [1.53, 10.659, 19.959], [8.65, 6.642, 24.303], [6.911, 4.243, 22.296], [5.155, 1.388, 24.298], [10.034, 1.312, 18.344], [5.154, 2.829, 22.772], [6.911, 9.492, 22.29], [10.119, 0.753, 20.202], [1.653, 8.079, 22.77], [1.653, 6.641, 24.303], [8.654, 8.081, 22.771], [3.762, 7.29, 19.425], [1.676, 5.296, 19.851], [2.172, 1.619, 14.234], [2.536, 0.306, 16.887], [5.512, 0.371, 20.187], [10.404, 10.741, 23.876], [6.818, 9.285, 20.09], [4.926, 7.362, 17.968], [8.433, 8.115, 20.698], [3.406, 6.965, 22.488], [6.906, 10.744, 23.875], [10.406, 9.493, 22.289], [8.114, 0.34, 19.989], [10.485, 4.198, 20.128], [8.249, 7.519, 16.459], [1.653, 2.832, 22.78], [8.656, 2.833, 22.777], [3.403, 10.74, 23.875], [8.659, 4.199, 24.254], [10.171, 9.277, 19.09], [2.223, 7.565, 17.975], [3.403, 5.493, 23.88], [6.908, 1.715, 22.485], [3.542, 1.917, 19.138], [5.156, 6.641, 24.306], [8.657, 9.447, 24.246], [8.877, 5.59, 17.235], [3.403, 9.492, 22.288], [10.231, 6.598, 18.355], [4.35, 1.43, 12.349], [2.351, 8.394, 13.281], [8.353, 3.67, 16.762], [7.475, 9.498, 14.097], [2.264, 1.765, 15.924], [6.199, 3.367, 12.928], [7.144, 3.936, 19.397], [3.386, 4.555, 18.096], [9.783, 2.57, 17.077], [2.932, 0.643, 13.033], [7.029, 2.316, 15.761], [0.581, 8.586, 13.239], [3.423, 9.643, 13.942], [6.574, 7.53, 17.329], [3.633, 9.643, 18.891], [1.474, 5.592, 17.342], [9.686, 7.611, 14.748], [5.54, 0.21, 15.971], [5.656, 4.507, 16.01], [4.076, 4.074, 16.595], [5.872, 7.196, 15.6], [10.392, 1.76, 13.98], [8.83, 1.203, 16.045], [0.216, 9.165, 16.432], [6.293, 1.791, 17.957], [7.284, 6.331, 18.46], [9.029, 2.609, 20.632], [0.188, 2.653, 12.187], [8.888, 9.903, 17.292], [5.426, 9.144, 14.627]]}, "notes_on_the_results": {"known_limit": "Where our DFT code holds a lanthanide's 4f shell in the core, it uses pslibrary's PAW files with an added f projector. That projector was set by agreement with VASP, so a repeat in VASP isn't wholly independent. "}, "run_times": ["melt and quench of 2 cells with the learned potential PET-MAD, 64 runs (174 atoms): 2,247 to 5,195 s each on 4 vCPUs (AMD EPYC, Intel Xeon).", "r²SCAN relaxation in our DFT code, 128 runs (174 atoms): 154 to 872 s each on 16 vCPUs (AMD EPYC, Intel Xeon).", "HSE06 single point in our DFT code, 4 runs (174 atoms): 819 to 1,365 s each on 16 vCPUs (AMD EPYC, Intel Xeon)."]}